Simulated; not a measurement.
{"formula": "Sb2AsP", "space_group": "Pm", "property": "relaxed structure and formation energy", "method": {"name": "r²SCAN+rVV10", "program": "dft"}, "notes": ["A learned potential took the relaxation's first steps, and DFT finished it. No distortion of lower symmetry was looked for, except any that an order of spins or orbitals brings, so the crystal may be unstable against one.", "The values with spin–orbit coupling rest on a further run, with no atom moved. All the others leave it out.", "The hull is built from a list of measured and predicted phases of these elements, in the same method. Most of those were relaxed by a learned potential and then loosely by DFT, which in a few left the potential's cell as it was.", "The states at the Fermi level are averaged over about 0.1 eV.", "A label such as Sb1 counts that element's sites, in the structure's order.", "Our list of phases has no other structure of this formula, so none was compared."], "values": {"formation_energy_eV_per_atom": 0.042, "energy_above_hull_meV_per_atom": 48, "cohesive_energy_eV_per_atom": 3.01, "band_gap_eV": 0.0, "states_at_fermi_level_per_eV_per_atom": 0.09, "unenhanced_sommerfeld_coefficient_mJ_per_K2_per_mol_of_atoms": 0.2, "density_g_per_cm3": 5.88, "volume_Å3_per_atom": 24.69, "magnetic_order": "none", "formation_energy_with_spin_orbit_eV_per_atom": 0.046, "band_gap_with_spin_orbit_eV": 0.0, "states_at_fermi_level_with_spin_orbit_per_eV_per_atom": 0.09, "dimensions_of_bonding": 3, "is_polar": true, "nearest_neighbours_Å": {"Sb–P": 2.61, "Sb–As": 2.72}, "neighbours": {"Sb1": "4 P (2 at 2.64 and 2 at 3.24 Å) and 2 As at 2.74 and 3.14 Å", "Sb2": "2 P at 2.61 and 3.27 Å and 4 As (2 at 2.72 and 2 at 3.15 Å)", "As": "6 Sb (3 at 2.72 to 2.74 and 3 at 3.14 to 3.15 Å)", "P": "6 Sb (3 at 2.61 to 2.64 and 3 at 3.24 to 3.27 Å)"}, "shortest_distances_of_other_pairs_Å": {"Sb–Sb": 3.92}, "lowest_mixture_of_other_formulas": [{"formula": "SbAs", "space_group": "R3m", "share_of_atoms": 0.5, "formation_energy_eV_per_atom": -0.011, "structure_is_from": "the Materials Project"}, {"formula": "P", "share_of_atoms": 0.25}, {"formula": "Sb", "share_of_atoms": 0.25}], "energy_above_that_mixture_meV_per_atom": 48}, "structure": {"cell": {"a": 4.253, "b": 3.992, "c": 5.839, "beta": 95.01}, "sites": [["Sb", "1a", 0, 0, 0], ["Sb", "1b", 0.4889, 0.5, 0.4875], ["As", "1a", 0.9237, 0, 0.5298], ["P", "1b", 0.407, 0.5, 0.0386]], "relaxed_in": "r²SCAN+rVV10", "before_relaxation": {"source": "a calculated one from the Alexandria database", "space_group": "Pm", "cell": {"a": 4.289, "b": 4.036, "c": 5.897, "beta": 94.68}, "sites": [["Sb", "1a", 0, 0, 0], ["Sb", "1b", 0.4864, 0.5, 0.4843], ["As", "1a", 0.9221, 0, 0.5265], ["P", "1b", 0.4068, 0.5, 0.0359]]}}, "notes_on_the_results": {"notes": ["Through its 2 As and 4 P, Sb1 shares edges with 12 Sb, and corners with 6 Sb (Sb–P/As–Sb 166 to 167°). Through its 4 As and 2 P, Sb2 shares edges with 12 Sb, and corners with 6 Sb (Sb–As/P–Sb 166 to 167°).", "The strongest bonds, judged by their lengths, form layers, but the longer bonds between those, of which the shortest is Sb–As at 3.14 Å, add up to enough for the network to count as three-dimensional. They wouldn't if all were about 0.1 Å longer, so calling it three-dimensional says little about how firmly the layers hold.", "The formation energy is relative to rhombohedral Sb, grey As and black P (measured enthalpies usually start from red P or else from white P, which lies higher).", "No moments survive from a start with parallel spins.", "It has no gap, as the valence and conduction bands overlap, by at least 0.54 eV.", "With spin–orbit coupling it has no gap, as the valence and conduction bands overlap by at least 0.56 eV. Without it there is none, as they overlap by at least 0.54 eV. The two overlaps come from different k-points, so a change in them needn't all be the coupling's."], "on_the_method": {"known_error": "On compounds with a large volume per atom in our tests, it missed measured formation enthalpies by 0.06 eV per atom and volumes by 1.7% on average. Its competing phases and elements may have used any of our builds. Put on one zero, their energies agreed within 0.13 meV per atom in nine of ten, but about one magnetic run in fifty ended in another state."}}, "run_times": {"relaxation_and_ground_state": ["The learned potential PET-MAD, first guess at the structure, which DFT may not use (4 atoms): 14 s on 4 vCPUs (AMD EPYC).", "r²SCAN+rVV10 single point, 3 runs (4 atoms): from 8 s (320 k-points, light settings) to 12 s (320 k-points, spin-polarised, light settings) on 4 vCPUs (AMD EPYC), summing to 30 s.", "r²SCAN+rVV10 relaxation (4 atoms, 168 k-points, 9 steps): 17 s on 4 vCPUs (AMD EPYC).", "r²SCAN+rVV10 relaxation, 2 runs (4 atoms, 7 steps): 14 s (360 k-points) and 41 s (2,160 k-points) on 16 vCPUs (AMD EPYC).", "r²SCAN+rVV10 single point with band energies, 2 runs (4 atoms, 432 k-points): 13 s (bands at 612 k-points) and 14 s (bands at 2,097 k-points) on 16 vCPUs (AMD EPYC).", "r²SCAN+rVV10 single point with band energies, 2 runs (4 atoms, 432 k-points): 10 s (bands at 66 k-points) and 10 s (bands at 50 k-points) on 4 vCPUs (AMD EPYC).", "r²SCAN+rVV10 single point with density of states (4 atoms, 1,408 k-points): 17 s on 16 vCPUs (AMD EPYC).", "r²SCAN+rVV10+SOC single point with density of states (4 atoms, 1,408 k-points): 35 s on 16 vCPUs (AMD EPYC).", "r²SCAN+rVV10+SOC single point with band energies (4 atoms, 1,408 k-points, bands at 16 k-points): 28 s on 16 vCPUs (AMD EPYC).", "Together these used 49 vCPU-minutes."]}}